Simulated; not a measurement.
{"formula": "Sc2InC", "space_group": "P6_3/mmc", "property": "Bader charges", "method": {"name": "r²SCAN, with Bader's analysis of the density", "program": "our DFT code", "known_error": "In our tests on over 100 crystals, our DFT code's and VASP's mean charges of an element differed by 0.01 e in the median, and by about 0.3 e at most, in perchlorates, where our DFT code's match a calculation with all the electrons."}, "notes": ["A Bader charge is not an oxidation state: in a salt it's usually smaller, and in an alloy it also counts how the atoms share the space.", "Our own script averages the atoms' charges, and gives any maximum of the density on a bond between two like atoms of a non-metal or metalloid to those atoms.", "Electrons between the atoms, as in an electride, count as an atom's unless the density has a maximum there."], "values": {"mean_charges_e": {"Sc": 1.64, "In": -1.04, "C": -2.24}, "mean_basin_volumes_Å3": {"Sc": 11.2, "In": 33.7, "C": 18.1}}, "structure": {"cell": {"a": 3.347, "c": 15.308}, "sites": [["Sc", "4f", "1/3", "2/3", 0.5799], ["In", "2c", "1/3", "2/3", 0.25], ["C", "2a", 0, 0, 0]], "relaxed_in": "r²SCAN", "starting_structure": "a calculated one from the Materials Project"}, "ground_state": {"method": "r²SCAN", "program": "our DFT code", "energy_above_hull_meV_per_atom": 4, "magnetic_order": "none"}, "run_times": {"this_property": ["Our DFT code, r²SCAN single point with Bader charges (8 atoms, 900 k-points): 17 s on 4 vCPUs (AMD EPYC)."]}}